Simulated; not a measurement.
{"what": "Modifying a surface, as before an etch: added N, on bare Ag(100)", "coverage": "8 N atoms in the cell, which is 6.0 per nm², or 1/2 for each (1×1) cell of the unreconstructed face", "series": "The coverage changes, through 1, 4, 8, 12, 16 and 24 in the cell.", "method": "Plane-wave PAW DFT in our DFT code, with a smooth cutoff centred on 570 eV, a Γ-centred 3×3 mesh, a dipole correction, and Gaussian smearing of 0.2 eV, extrapolated to zero. Slabs and gases were relaxed in r²SCAN+rVV10. RPBE and rev-vdW-DF2 are single points on the r²SCAN+rVV10 structures and lattice, and of those only rev-vdW-DF2 has dispersion. The cell keeps the untreated lattice, so a modified layer can be strained. Energies have no zero-point, thermal or spin–orbit terms, and none is a barrier. Each slab's energy had a search for lower electronic states, spin-polarised ones included. Each gas is the lowest of a few shapes, in each functional's own lowest spin, which needn't be the measured ground state.", "starting_surface": "Ag₈₀, over 132.9 Å². The slab was cut from the bulk crystal, with 5 atomic layers. The lowest 2 are held at the bulk's places.", "search": "Basin hopping with short anneals, on the learned potentials PET-MAD-XS and PET-MAD-S (1.6), which have no spin, tried 11,907 structures, with the added atoms on the surface, in its bonds and beneath it. The lowest structures on like materials and with other added elements were also tried here, first on a learned potential. The surface's own atoms could move, but none was added or lost. A structure didn't count if a molecule had come off, if two like added atoms had bonded, if one lay among the held atoms, or if it stood over 6 Å above the starting top. DFT calculated 16 of them and relaxed 2, with PET-MAD-S choosing the optimiser's steps. DFT ranked them without spin, apart from the few that had a search for lower states. The lowest in this cell needn't be the real surface's form, nor one that it can reach.", "known_errors": "This kind's check against measurements passed for structures, and missed for energies and levels. In r²SCAN+rVV10, 25 bond lengths of adatoms on metals, Si and Ge were off by a mean 1.3% (0.03 Å), and the commonest site was right in all 30 layers, though for I on Ni(100) the lowest structure was a rebuilt one, and not the measured overlayer. It overbound H, O, Cl and I on metals by a mean 12% of the bond to the free atom (0.41 eV in 14 cases, against a mark of 8%), and by 28% in the four with a halogen. On those 14, rev-vdW-DF2 erred by 12% and RPBE by 5%. They take the lowest calculated coverage, which can be below the measured one. In r²SCAN+rVV10, eight changes of a work function, ionisation energy or electron affinity were off by a mean 38% (0.51 eV, against a mark of 25%), and 11 of 12 measured signs were right. The largest error was 87% (2.6 eV), for O on diamond, where the search found a rebuilt layer that the real surface needn't have. Against nine measured enthalpies of reactions among main-group gases, the bare electronic energies were off by a mean 2% (0.16 eV) in r²SCAN+rVV10, 8% in RPBE, 5% in rev-vdW-DF2 and 2% in HSE06. Against four of tungsten's fluorides, which also lack spin–orbit coupling, r²SCAN+rVV10 overbound by a mean 7% (0.9 eV). Removal energies haven't been checked against measurements, and aren't etch rates. They can jump by several eV between coverages, with how well the hole heals. Of about 1,600 whose remaining atoms another calculation also reached, a fifth were over 10% lower with the rest in its lowest known form. RPBE's removal energies can be far below the others'. In one test each on Si, TiN and HfO₂, relaxing the slabs in RPBE at its own volume raised them by 1, 5 and 19% (up to 0.65 eV), which closed under a fifth of that difference. A second search, twice as hard and from another seed, ended over 0.05 eV a cell above or below the first in 3 of 78 plain overlayers, and in 33 of 76 rebuilt layers. Those 33 differed by a median 3% of the mean reaction energy (0.04 eV), and four by over 10%. On the same structures and one k-point, VASP differed from our DFT code by a mean 0.7% in both 173 reaction energies (0.01 eV) and 100 removal energies (0.03 eV).", "lowest_structure_in_r²SCAN+rVV10": "The added atoms lie on the surface, and break none of its back bonds.", "reaction_energies_eV (negative is downhill)": [{"reaction": "1/2 N₂(g) → N(surface)", "mean_from_the_starting_surface": {"r²SCAN+rVV10": 1.83, "RPBE": 2.48, "rev-vdW-DF2": 1.95}, "methods_on_its_sign": "they agree", "mean_from_4_to_8_in_the_cell": {"r²SCAN+rVV10": 1.68, "RPBE": 2.39, "rev-vdW-DF2": 1.8}}, {"reaction": "N(g) → N(surface)", "mean_from_the_starting_surface": {"r²SCAN+rVV10": -2.96, "RPBE": -2.58, "rev-vdW-DF2": -3.21}, "methods_on_its_sign": "they agree"}, {"reaction": "NH₃(g) → N(surface) + 3/2 H₂(g)", "mean_from_the_starting_surface": {"r²SCAN+rVV10": 2.83, "RPBE": 3.28, "rev-vdW-DF2": 2.79}, "methods_on_its_sign": "they agree"}], "taking_off_an_atom": {"about": "The energy to take one atom of the surface into the gas, alone or with ligands from within 5 Å. PET-MAD-S ranked up to 12 unlike atoms that have enough within that reach, mostly with only their own and the nearest others, and DFT relaxed what the easiest of those left behind. That had no further search, so each value is an upper bound on its reaction's energy in this cell. A lone atom was taken from a modified site. Bonds and moves are net changes, since a like atom can drop into the hole. Only these products were tried.", "from_this_surface": [{"leaves_as": "Ag(g)", "its_unpaired_electrons_in_r²SCAN+rVV10": 1, "energy_eV": {"r²SCAN+rVV10": 3.82, "RPBE": 2.13, "rev-vdW-DF2": 3.19}, "methods_on_the_sign": "they agree", "bonds_cut": {"Ag–Ag": 8, "Ag–N": 2}, "atoms_tried": 1, "largest_move_of_the_rest_Å": 0.28}], "from_the_starting_surface": [{"leaves_as": "Ag(g)", "its_unpaired_electrons_in_r²SCAN+rVV10": 1, "energy_eV": {"r²SCAN+rVV10": 3.69, "RPBE": 2.36, "rev-vdW-DF2": 3.23}, "methods_on_the_sign": "they agree", "bonds_cut": {"Ag–Ag": 8}, "atoms_tried": 1, "largest_move_of_the_rest_Å": 0.04}]}, "the_modified_layer": {"about": "All in r²SCAN+rVV10, as means over each group. For the surface's own atoms, two numbers are the values before and after the modification. Bonds are judged by distance. A back bond joins two of the starting surface's atoms, other than H and terminal groups, and counts as broken once it's 25% longer or another atom has gone into it. ICOHP (more negative for a stronger covalent bond, and not a bond energy) and the bond order ICOBI come from our DFT code's own, still provisional projection, and compare only between bonds of the same elements. Bader's charges are left out where their basins are in doubt. Löwdin's depend on the projection, and show only trends.", "added_atoms": [{"atoms": "8 N, bonded to 5 Ag", "height_over_those_Å": 0.59, "Bader_charge_e": -1.05, "Löwdin_charge_e": -1.17, "N–Ag": {"length_Å": 2.108, "range_Å": [2.04, 2.41], "ICOHP_eV": -2.53, "ICOBI": 0.36}}], "lowest_and_highest_added_atom_over_the_starting_top_Å": [0.28, 0.4], "mean_distance_to_the_nearest_like_added_atom_Å": {"N": 4.08}, "the_surface's_atoms": [{"atoms": "8 Ag, bonded to 1 N of the added atoms", "rise_Å": -0.02, "Bader_charge_e": [0.02, 0.12], "change_of_Löwdin_charge_e": 0.12, "back_bonds_an_atom": {"before": 12.0, "kept": 12.0}, "kept_back_bonds": {"to": "Ag", "length_Å": [2.875, 2.921], "ICOHP_eV": [-0.59, -0.51], "ICOBI": [0.084, 0.073]}}, {"atoms": "16 Ag, bonded to 2 N of the added atoms", "rise_Å": 0.19, "Bader_charge_e": [-0.02, 0.43], "change_of_Löwdin_charge_e": 0.5, "back_bonds_an_atom": {"before": 8.0, "kept": 8.0}, "kept_back_bonds": {"to": "Ag", "length_Å": [2.87, 2.937], "ICOHP_eV": [-0.65, -0.35], "ICOBI": [0.105, 0.048]}}], "broken_back_bonds_in_the_cell": 0}, "levels_eV": {"work_function_before_and_after": {"r²SCAN+rVV10": [4.28, 4.7], "RPBE": [4.05, 4.4], "rev-vdW-DF2": [4.53, 4.88]}, "its_change": {"r²SCAN+rVV10": 0.43, "RPBE": 0.35, "rev-vdW-DF2": 0.35}}, "other_structures": {"others_that_r²SCAN+rVV10_relaxed_to_within_0.01_to_0.2_eV_a_cell": 0, "some_with_other_sites_or_bonds (which needn't be the next lowest)": [{"r²SCAN+rVV10_energy_above_this_one_eV_a_cell": 1.27, "added_atoms": "6 N bonded to 5 Ag; 2 N bonded to 4 Ag. Broken bonds of the surface's own: 16. New ones: 8."}]}, "structure": {"about": "Relaxed in r²SCAN+rVV10, in Cartesian Å, and without its 48 deepest atoms.", "cell": [[11.53, 0.0, 0.0], [0.0, 11.53, 0.0], [0.0, 0.0, 28.0]], "added": ["N 8.65 5.77 10.52", "N 2.88 5.77 10.52", "N 8.65 0.00 10.52", "N 2.88 0.00 10.52", "N 5.77 2.88 10.40", "N 0.00 8.65 10.40", "N 5.77 8.65 10.40", "N 0.00 2.88 10.40"], "others": ["Ag 4.32 7.20 10.32", "Ag 10.09 7.20 10.32", "Ag 7.21 4.33 10.32", "Ag 1.44 4.33 10.32", "Ag 10.09 1.44 10.32", "Ag 4.32 1.44 10.32", "Ag 7.21 10.09 10.32", "Ag 1.44 10.09 10.32", "Ag 7.21 7.20 10.31", "Ag 4.32 4.33 10.31", "Ag 10.09 4.33 10.31", "Ag 1.44 7.20 10.31", "Ag 7.21 1.44 10.31", "Ag 1.44 1.44 10.31", "Ag 10.09 10.09 10.31", "Ag 4.32 10.09 10.31", "Ag 5.77 5.76 8.15", "Ag 0.00 5.76 8.15", "Ag 8.65 2.88 8.15", "Ag 2.88 2.88 8.15", "Ag 8.65 8.65 8.15", "Ag 5.77 0.00 8.15", "Ag 2.88 8.65 8.15", "Ag 0.00 11.53 8.15", "Ag 8.65 5.77 8.11", "Ag 2.88 5.77 8.11", "Ag 8.65 0.00 8.11", "Ag 2.88 0.00 8.11", "Ag 5.76 2.88 8.09", "Ag 11.53 8.65 8.09", "Ag 11.53 2.88 8.09", "Ag 5.76 8.65 8.09"]}, "run_times": ["r²SCAN+rVV10 relaxation of the starting surface in our DFT code, with other functionals' single points (80 atoms): 1,541 s on 16 vCPUs (AMD EPYC).", "r²SCAN+rVV10 relaxations of a gas in our DFT code, with other functionals' single points, 5 runs (1 to 4 atoms): 29 to 352 s each on 8 vCPUs (AMD EPYC, Intel Xeon).", "relaxations with the treatment undone, on the learned potential PET-MAD-S (1.6): 24 s on 32 vCPUs (Intel Xeon Platinum 8259CL).", "r²SCAN+rVV10 relaxations of the surfaces that products leave behind, in our DFT code, with other functionals' single points, 2 runs (79 to 87 atoms): 731 to 4,025 s each on 32 vCPUs (AMD EPYC, Intel Xeon Platinum 8259CL).", "basin hopping on the learned potentials PET-MAD-XS and PET-MAD-S (1.6), 2 runs (88 atoms): 985 to 1,621 s each on 16 vCPUs (AMD EPYC).", "r²SCAN+rVV10 relaxations of a coverage's candidates in our DFT code, with other functionals' single points (88 atoms): 4,581 s on 32 vCPUs (Intel Xeon 6975P-C).", "relaxations with a learned potential, and not DFT, 2 runs (88 atoms): 1 s each on one shared H100."]}